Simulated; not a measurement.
{"formula": "Cu3PSe4", "space_group": "I-42m", "property": "point defect", "of": {"defect": "interstitial Cu"}, "method": {"name": "r²SCAN supercell at one k-point, searched from several starting structures in PBEsol, corrected for its size, and set against HSE06's band edges", "program": "VASP 6.6.1, with our DFT code for the band edges and the permittivity, and pydefect 0.10.1 for the correction"}, "notes": ["Charges from +3 to −3 were calculated, in a supercell of 48 atoms whose images lie 10.2 Å apart. There, at one mean-value k-point, away from Γ, VASP relaxed 16 defect structures with PBEsol, and then, with r²SCAN, the best at each charge that the defect held. A relaxation stops, often at its first step in the second functional, once it is predicted to gain under 4 meV more in the first or 8 meV in the second, and that gain is counted. One that runs out of steps may have up to 50 meV left. The size correction (after Kumagai and Oba) uses a static permittivity of 14.1 to 14.2 by axis, from our DFT code's perturbation theory with r²SCAN. That functional gives this crystal a direct gap of only 0.28 eV, so the permittivity is a rough one, from a coarse k-mesh that avoids the points of high symmetry.", "The remaining notes are on the crystal's structure and ground state.", "r²SCAN puts Cu's and Ag's filled d levels too high, so such a compound's gap is typically 0.6 to 1.1 eV too narrow, and can close."], "caution": "Some of these results are doubtful; see the notes after them.", "values": {"host_band_gap_eV": 0.95, "stable_charges": [1, -1], "further_charges_may_be_stable": true, "transition_levels": [{"charges": "+1/-1", "above_valence_band_eV": 0.82, "below_conduction_band_eV": 0.13}], "formation_energy_with_fermi_level_at_valence_band_top_eV": {"+1": 0.78, "-1": 2.42, "-2": 3.77}, "formation_energy_with_fermi_level_in_mid_gap_eV": 1.26, "growth_for_these_energies": {"favours_the_defect": "most", "chemical_potentials_from_elements_at_0_K_eV": {"Cu": -0.16}, "in_equilibrium_with": ["solid CuSe from our own calculations", "solid Cu₄P₃Se₄ from OQMD"]}, "opposite_growth": {"chemical_potentials_from_elements_at_0_K_eV": {"Cu": -0.39}, "in_equilibrium_with": ["solid Cu₂PSe₄ from OQMD"], "adds_to_formation_energy_eV": 0.23}}, "structure": {"cell": {"a": 5.497, "c": 10.826}, "sites": [["Cu", "2a", 0, 0, 0], ["Cu", "4d", 0, 0.5, 0.25], ["P", "2b", 0, 0, 0.5], ["Se", "8i", 0.239, 0.239, 0.3767]], "relaxed_in": "r²SCAN", "starting_structure": "a calculated one from the Open Quantum Materials Database"}, "ground_state": {"method": "r²SCAN", "program": "our DFT code", "energy_above_hull_meV_per_atom": 0, "magnetic_order": "none"}, "notes_on_the_results": {"notes": ["Aligned by the mean electrostatic potential, HSE06's valence-band top lies 0.54 eV below r²SCAN's, and its conduction-band bottom 0.13 eV above r²SCAN's, whose gap is 0.27 eV with the supercell's settings. Unless it is said below, a deep level stays put while those edges move, so its depth changes by that edge's shift.", "The level (+1/−1) is where those two charges cross, but the charge 0 may be stable between them, since not every starting structure settled in the search for a distortion that traps its electron. The charge of −1 may not be stable at all, since the state at a charge of 0 may lie lower.", "At a charge of +1, it has 3 Cu at 2.44 to 2.47 Å, 1 P at 2.44 Å and 6 Se at 2.69 to 2.88 Å. At a charge of −1, it has 1 P at 2.30 Å, 4 Se at 2.48 to 2.52 Å and 4 Cu at 2.61 to 2.65 Å.", "From its element at 0 K, whatever else that would form, it costs 0.16 eV less.", "Where Cu has a partly filled d or f shell, its levels are less sure, since r²SCAN misplaces such a shell. Not every starting structure settled in the search for a distortion that traps an electron at a charge of +1, so a lower state at a charge of 0 may have been missed.", "These further numbers aren't settled. With a calculated band mass of 0.38 free-electron masses, a hydrogen-like model would bind the electron at a charge of 0 by roughly 0.025 eV.", "At a charge of −2, where it isn't stable, the last carriers may be the band's own, which only so small a cell holds near the defect. Only its likeliest places were calculated, so a lower one may have been missed. Only the nearest neighbours are listed, so longer bonds may be left out.", "Another form of this crystal is 4 meV per atom lower, so this one may be unstable to a distortion that this supercell can't hold."], "on_the_method": {"known_error": "This sort of defect wasn't checked systematically, but donors' levels deeper than 0.1 eV were 0.4 eV from measured ones on average, and anion vacancies' 0.6 eV; formation energies were 0.5 eV off for Schottky and Frenkel pairs, nearly all in halides, and a like calculation of neutral oxygen vacancies was 0.8 eV off."}}, "run_times": {"this_property": ["Our DFT code, r²SCAN single point (8 atoms, 75 k-points): 7 s on 4 vCPUs (AMD EPYC).", "Our DFT code, HSE06 single point with band energies (8 atoms, 5×5×5 k-mesh, bands at 3 k-points): 78 s on 16 vCPUs (AMD EPYC).", "Our DFT code, HSE06 single point (8 atoms, 5×5×5 k-mesh): 36 s on 16 vCPUs (AMD EPYC).", "Our DFT code, r²SCAN single point with band energies (8 atoms, 147 k-points, bands at 4 k-points): 11 s on 4 vCPUs (AMD EPYC).", "Our DFT code, r²SCAN DFPT permittivity and Born charges with their ground state (8 atoms, 75 k-points): 13 min on 4 vCPUs (AMD EPYC).", "Our DFT code, r²SCAN DFPT Γ-point phonons with their ground state (8 atoms, 75 k-points): 15 min on 16 vCPUs (AMD EPYC).", "pydefect, finite-size charge corrections, 17 runs: 2 s each on 4 vCPUs (Intel Xeon), summing to 34 s.", "Its runs, timed or not, include those on the perfect crystal, and any on an element, but not those behind its hull of competing phases."]}}